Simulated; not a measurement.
{"formula": "Ba2SrFe2O6", "space_group": "I4/mmm", "property": "lattice thermal conductivity", "of": {"temperature_K": 600}, "method": {"name": "the phonons' Boltzmann equation with three-phonon, four-phonon and isotope scattering but none by spins, and wave-like tunnelling between branches, on forces from r²SCAN+U", "program": "The DFT code, phono3py 4.13 and FourPhonon 1.3, with our own scripts for the force constants", "known_error": "In our test of r²SCAN near 300 K on 7 crystals with such strongly damped phonons, it was typically a factor of 1.4 from the measured value, and mostly too low. None of those was a metal or a magnet, or held hydrogen."}, "notes": ["The crystal is taken as perfectly ordered, and any mixing of its elements on one kind of site, as in a solid solution, would usually lower the conductivity, and greatly if their masses differ widely.", "The conductivity is a mean over directions, for the perfect lattice as it is at 0 K, whether or not that survives to this temperature.", "The force constants were fitted to the forces in 42 randomly displaced supercells, with Born charges found by perturbation theory with PBEsol+U, on the crystal as relaxed in that, with a U of 3.5 eV on Fe.", "The strongest bonds set the cubic forces' share, which says little of a loosely held atom.", "The carriers' medians are weighted by the heat that each mode carries, and that of the free path needn't be the product of the other two. These medians follow whichever modes still carry the heat, so more scattering can raise them.", "Branches are counted from the lowest at each wavevector.", "The phonons' mesh has 726 wavevectors, and a listed mode's share of the heat is that of all its equivalent wavevectors together. The modes nearest Γ also stand for the longer waves that the mesh misses, so their shares, and those of the lowest frequencies, depend on the mesh.", "Tunnelling between branches is in the conductivity, and is left out of the shares of the heat and of the medians.", "An element's sites are numbered in the order in which the structure lists them.", "The heat capacity and the diffusivity too are the vibrations' alone.", "Wavevectors q are in the reciprocal axes of the conventional cell.", "The remaining notes are on the crystal's structure and ground state.", "In our tests on oxides, the gap in r²SCAN with a U missed measured ones by 0.5 eV on average, and was about as often too wide as too narrow.", "r²SCAN+U can choose the wrong magnetic order, or give one to a crystal that really has none."], "caution": "Some of these results are doubtful; see the notes after them.", "values": {"conductivity_W_per_m_K": 2.8, "conductivity_by_axis_W_per_m_K": {"a": 3.3, "b": 3.3, "c": 2.0}, "isotopically_pure_conductivity_W_per_m_K": 2.8, "conductivity_in_100_nm_grains_W_per_m_K": 2.3, "conductivity_by_axis_within_one_100_nm_grain_W_per_m_K": {"a": 2.8, "b": 2.8, "c": 1.4}, "frequency_below_which_heat_is_carried_in_100_nm_grains_cm-1": {"50%": 70, "90%": 336}, "percent_of_heat_by_the_lowest_three_branches_in_100_nm_grains": 58, "lattice_thermal_diffusivity_mm2_per_s": 1.1, "isochoric_heat_capacity_MJ_per_m3_K": 2.66, "heat_carriers": {"median_free_path_nm": 17, "median_speed_km_per_s": 2.8, "median_lifetime_ps": 5.1, "percent_of_heat_capacity_that_carries_half_the_heat": 0.77}, "frequency_below_which_heat_is_carried_cm-1": {"50%": 57, "90%": 315}, "percent_of_heat_by_frequency_cm-1": {"0 to 50": 44, "50 to 100": 30, "100 to 150": 7, "150 to 200": 2, "200 to 250": 3, "250 to 300": 3, "300 to 350": 4, "350 to 400": 3, "over 400": 4}, "percent_of_heat_by_branch": {"1": 24, "2": 25, "3": 17, "4": 3, "5": 6, "6": 2, "7 to 33": 22}, "modes_that_carry_the_most_heat": [{"branch": 3, "at": "q = (1/11, 0, 1/3)", "equivalent_wavevectors": 8, "frequency_cm-1": 49, "speed_km_per_s": 5.1, "lifetime_ps": 10, "percent_of_heat": 5.0}, {"branch": 2, "at": "q = (1/11, 0, 1/3)", "equivalent_wavevectors": 8, "frequency_cm-1": 35, "speed_km_per_s": 3.7, "lifetime_ps": 18, "percent_of_heat": 4.7}, {"branch": 2, "at": "q = (1/11, 0, 0)", "equivalent_wavevectors": 4, "frequency_cm-1": 32, "speed_km_per_s": 4.0, "lifetime_ps": 18, "percent_of_heat": 3.4}, {"branch": 1, "at": "q = (1/11, 0, 0)", "equivalent_wavevectors": 4, "frequency_cm-1": 22, "speed_km_per_s": 2.9, "lifetime_ps": 32, "percent_of_heat": 3.4}, {"branch": 3, "at": "q = (1/11, 0, 0)", "equivalent_wavevectors": 4, "frequency_cm-1": 42, "speed_km_per_s": 5.3, "lifetime_ps": 8.5, "percent_of_heat": 2.9}, {"branch": 3, "at": "q = (0, 0, 1/3)", "equivalent_wavevectors": 2, "frequency_cm-1": 29, "speed_km_per_s": 5.4, "lifetime_ps": 21, "percent_of_heat": 2.3}, {"branch": 1, "at": "q = (1/11, 0, 1/3)", "equivalent_wavevectors": 8, "frequency_cm-1": 28, "speed_km_per_s": 3.0, "lifetime_ps": 13, "percent_of_heat": 2.2}, {"branch": 2, "at": "q = (1/11, 1/11, 1/3)", "equivalent_wavevectors": 8, "frequency_cm-1": 38, "speed_km_per_s": 3.2, "lifetime_ps": 12, "percent_of_heat": 2.1}], "heat_capacity_weighted_anharmonic_linewidth_percent_of_frequency": 5.8, "cubic_forces_at_classical_thermal_displacements_percent_of_harmonic": 24, "four_phonon_percent_of_heat_carrying_phonons_scattering": 9, "tunnelling_percent_of_conductivity": 16}, "structure": {"cell": {"a": 3.971, "c": 20.779}, "sites": [["Ba", "4e", 0, 0, 0.1789], ["Sr", "2a", 0, 0, 0], ["Fe", "4e", 0, 0, 0.4026], ["O", "4e", 0, 0, 0.3109], ["O", "8g", 0, 0.5, 0.0803]], "relaxed_in": "r²SCAN+U (U = 2.5 eV on Fe)", "starting_structure": "a calculated one from the Open Quantum Materials Database"}, "ground_state": {"method": "r²SCAN+U", "program": "dft", "energy_above_hull_meV_per_atom": 0, "magnetic_order": "antiferromagnetic"}, "notes_on_the_results": {"notes": ["The forces are those of the antiferromagnetic state that was calculated, at 0 K. Its spins then have less symmetry than the crystal, so the fit averages the force constants over their domains, and misses the harmonic forces by 0.9%. Heat that the spins carry is left out, and so is their scattering of phonons. That scattering would lower the lattice's part, above all where the spins are disordered. In our test at 300 K, MnF₂, MnO and MnTe, and NiO and Fe₂O₃ with a U, came out at 0.7 to 1.4 times their measured conductivities, but Cr₂O₃ at 3.4 times.", "The conductivity would be 8% higher without four-phonon scattering, and unchanged in the relaxation-time approximation.", "Our own correction for the longest sound waves, which phono3py's mesh samples poorly, gives 11% of the conductivity.", "The grains' walls are taken to scatter every phonon. The conductivity in grains includes 0.47 W/(m K) of tunnelling, which was calculated again with the walls' scattering added to the modes' widths. The values by axis within one grain include tunnelling.", "Tunnelling isn't calculated again for the mean values without four-phonon scattering and with one isotope of each element, but is held at 0.47 W/(m K).", "By the fitted force constants, the lowest optical mode at Γ is 69 cm⁻¹, moving the atoms mostly perpendicular to c, with 71% of its kinetic energy on Ba, 18% on Fe and 11% on O; and the lowest mode of the waves that double the cell, at the zone-boundary point q = (0, 0, 1), is 39 cm⁻¹, moving the atoms mostly perpendicular to c, with 39% of its kinetic energy on Ba, 22% on Sr, 22% on Fe and 18% on O (14% on O2). Under 40 cm⁻¹ the fit can be off by tens of cm⁻¹, and can hide a weak instability. A mode can be low because its atoms are heavy, so these shares needn't show which atom is held most loosely.", "At 600 K its phonons are strongly damped. Heat then also shifts their frequencies, which is left out, and can change the value by a third or more.", "A separate calculation of its harmonic spectrum, by frozen waves, found no imaginary mode at its own wavevectors."]}, "run_times": {"this_property": ["Drawing of randomly displaced supercells: 2 s on 4 vCPUs (AMD EPYC).", "r²SCAN+U single point, 46 runs (spin-polarised): from 10 s (66 atoms, 2 k-points) to 76 s (110 atoms, 6 k-points) on 16 vCPUs (AMD EPYC), summing to 23 min.", "PBEsol+U single point (22 atoms, 32 k-points, spin-polarised): 15 s on 4 vCPUs (AMD EPYC).", "PBEsol+U single point (22 atoms, 128 k-points, spin-polarised): 11 s on 16 vCPUs (Intel Xeon).", "PBEsol+U relaxation (22 atoms, 32 k-points, spin-polarised, 5 steps): 13 s on 16 vCPUs (AMD EPYC).", "PBEsol+U single point with band energies, 2 runs (22 atoms, 128 k-points, spin-polarised): 17 s (bands at 40 k-points) and 26 s (bands at 56 k-points) on 16 vCPUs.", "PBEsol+U DFPT permittivity and Born charges with their ground state (22 atoms, 48 k-points, further k-points of its own for the field's response, spin-polarised): 44 s on 16 vCPUs (AMD EPYC).", "phono3py and FourPhonon, phonon Boltzmann transport with three-phonon scattering and randomly sampled four-phonon processes, after a fit of force constants to given forces (11 atoms, 726 three-phonon q-points): 3.9 min on 16 vCPUs (AMD EPYC).", "Together these used 7.7 vCPU-hours."]}}